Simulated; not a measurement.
{"formula": "Ag7Al2", "space_group": "P-3m1", "property": "electric field gradients and quadrupole couplings", "method": {"name": "r²SCAN", "program": "dft", "known_error": "In our tests on 74 crystals, 83 quadrupole couplings of various elements lay typically 10% from the measured ones, and within 25% four times in five, though small ones can be far off."}, "caution": "Some of these results are doubtful; see the notes after them.", "structure": {"cell": {"a": 4.556, "c": 8.397}, "sites": [["Ag", "1a", 0, 0, 0], ["Ag", "2c", 0, 0, 0.3283], ["Ag", "2d", "1/3", "2/3", 0.1166], ["Ag", "2d", "1/3", "2/3", 0.4542], ["Al", "2d", "1/3", "2/3", 0.7806]], "relaxed_in": "r²SCAN", "starting_structure": "a calculated one from the Alexandria database"}, "values": {"sites": null}, "ground_state": {"method": "r²SCAN", "program": "dft", "energy_above_hull_meV_per_atom": 52, "magnetic_order": "none"}, "notes_on_the_results": {"notes": ["The gradients are for atoms at rest. Vzz is the tensor's principal value of largest size, in 10²¹ V/m², and η its asymmetry. C_Q is the size of eQVzz/h, for ²⁷Al, which has spin 5/2 and Q = +146.6 mb (Stone, IAEA, INDC(NDS)-0833, 2021). A site's number counts its element's sites in the structure's order. None is given as a value, since a gradient at Al didn't settle.", "The gradient at Al didn't settle, since its Vzz of about +0.10 changes by 0.06 on a coarser mesh of k-points.", "Vzz at other sites: Ag1 −0.88, Ag2 −2.10, Ag3 +0.67, Ag4 +1.60. Vzz at Ag1 and Ag3 is unsure, since it changes much with the k-points.", "At another element's site that isn't called unsure, a coarser mesh of k-points may change the gradient by up to a quarter, or by 0.04 × 10²¹ V/m² where it is small."]}, "run_times": {"this_property": ["r²SCAN single point with electric field gradients, 2 runs (9 atoms): 10 s (1,536 k-points) and 14 s (3,087 k-points) on 16 vCPUs (AMD EPYC)."]}}